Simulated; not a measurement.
{"series": "Ions by the loss of F from CF₄₋ₙBrₙ, in the gas", "what_changes": "the number of F ligands that Br replaces, n", "about": "These values are gathered from the members' own records, and the series may have further members that aren't given here. A pair of members is compared in the methods that have both. The methods disagree on it if two put it in opposite orders, each by more than any stated margin, and it's otherwise too close to tell if one is within that margin. Signs are counted likewise. A percentage is null where the mean size is within the margin. Agreement between methods doesn't show that they're right.", "quantities": [{"quantity": "the threshold at 0 K of dissociative attachment, with the electron on what is lost, in eV", "methods_and_checks": ["A threshold is the least energy that an electron has to bring for the parts at rest, with no barrier or resonance calculated, and a negative one means that the step gives out energy. Single points in PySCF, in a triple-zeta basis with diffuse functions (quadruple zeta for CCSD(T)), on ωB97X-D3(BJ) structures, with a shared spin–orbit shift and, unless the value is vertical, zero-point energy. A member may never have been made. Each ion has the lowest form that any start reached. Other isomers weren't searched for, and may lie lower. Thresholds of attachment aren't checked against measurements."], "members": [{"member": "e⁻ + CF4 → CF3 + F⁻", "ωB97M-V": 2.26, "PBE0-D3(BJ)": 2.18, "r²SCAN-D4": 2.11, "B2GP-PLYP-D3(BJ)": 2.07, "CCSD(T)": 2.22}, {"member": "e⁻ + CF3Br → CF2Br + F⁻", "ωB97M-V": 1.91, "PBE0-D3(BJ)": 1.83, "r²SCAN-D4": 1.77, "B2GP-PLYP-D3(BJ)": 1.73, "CCSD(T)": 1.86}, {"member": "e⁻ + CF2Br2 → CFBr2 + F⁻", "ωB97M-V": 1.56, "PBE0-D3(BJ)": 1.47, "r²SCAN-D4": 1.42, "B2GP-PLYP-D3(BJ)": 1.37, "CCSD(T)": 1.48}, {"member": "e⁻ + CFBr3 → CBr3 + F⁻", "ωB97M-V": 1.15, "PBE0-D3(BJ)": 1.05, "r²SCAN-D4": 1.03, "B2GP-PLYP-D3(BJ)": 0.97, "CCSD(T)": 1.06}], "agreement": {"margin": 0.05, "all methods": {"on_each_member's_sign": {"agree": 4, "disagree": 0}, "on_each_pair's_order": {"agree": 6, "disagree": 0}}, "PBE0-D3(BJ) against ωB97M-V": {"on_each_member's_sign": {"agree": 4, "disagree": 0}, "on_each_pair's_order": {"agree": 6, "disagree": 0}, "mean_difference": -0.0875, "mean_absolute_difference_as_percent_of_the_mean_size": 5.1, "mean_absolute_difference_in_changes_between_members_as_percent_of_their_mean_size": 1.9}, "r²SCAN-D4 against ωB97M-V": {"on_each_member's_sign": {"agree": 4, "disagree": 0}, "on_each_pair's_order": {"agree": 6, "disagree": 0}, "mean_difference": -0.137, "mean_absolute_difference_as_percent_of_the_mean_size": 8.0, "mean_absolute_difference_in_changes_between_members_as_percent_of_their_mean_size": 2.4}, "B2GP-PLYP-D3(BJ) against ωB97M-V": {"on_each_member's_sign": {"agree": 4, "disagree": 0}, "on_each_pair's_order": {"agree": 6, "disagree": 0}, "mean_difference": -0.185, "mean_absolute_difference_as_percent_of_the_mean_size": 10.8, "mean_absolute_difference_in_changes_between_members_as_percent_of_their_mean_size": 1.1}, "CCSD(T) against ωB97M-V": {"on_each_member's_sign": {"agree": 4, "disagree": 0}, "on_each_pair's_order": {"agree": 6, "disagree": 0}, "mean_difference": -0.065, "mean_absolute_difference_as_percent_of_the_mean_size": 3.8, "mean_absolute_difference_in_changes_between_members_as_percent_of_their_mean_size": 4.9}}}, {"quantity": "the threshold at 0 K of dissociative ionisation, in eV", "methods_and_checks": ["A threshold is the least energy that an electron has to bring for the parts at rest, with no barrier or resonance calculated, and a negative one means that the step gives out energy. Single points in PySCF, in a triple-zeta basis with diffuse functions (quadruple zeta for CCSD(T)), on ωB97X-D3(BJ) structures, with a shared spin–orbit shift and, unless the value is vertical, zero-point energy. A member may never have been made. Each ion has the lowest form that any start reached. Other isomers weren't searched for, and may lie lower. The check that follows covers only the members that are marked as within it. On 16 measured thresholds of dissociative ionisation (of halomethanes, three hydrides and three carbonyls), ωB97M-V is off by a mean of 0.25 eV (2.1%), which passes the limit of 3% that was set beforehand, as do its trends."], "members": [{"member": "e⁻ + CF4 → CF3⁺ + F + 2 e⁻", "note": "It's within the check.", "ωB97M-V": 14.51, "PBE0-D3(BJ)": 14.48, "r²SCAN-D4": 14.51, "B2GP-PLYP-D3(BJ)": 14.5, "CCSD(T)": 14.6}, {"member": "e⁻ + CF3Br → CF2Br⁺ + F + 2 e⁻", "note": "It's within the check.", "ωB97M-V": 13.51, "PBE0-D3(BJ)": 13.45, "r²SCAN-D4": 13.48, "B2GP-PLYP-D3(BJ)": 13.44, "CCSD(T)": 13.56}, {"member": "e⁻ + CF2Br2 → CFBr2⁺ + F + 2 e⁻", "note": "It's within the check.", "ωB97M-V": 12.83, "PBE0-D3(BJ)": 12.72, "r²SCAN-D4": 12.74, "B2GP-PLYP-D3(BJ)": 12.69, "CCSD(T)": 12.84}, {"member": "e⁻ + CFBr3 → CBr3⁺ + F + 2 e⁻", "note": "It's within the check.", "ωB97M-V": 12.27, "PBE0-D3(BJ)": 12.1, "r²SCAN-D4": 12.1, "B2GP-PLYP-D3(BJ)": 12.06, "CCSD(T)": 12.23}], "agreement": {"margin": 0.05, "all methods": {"on_each_member's_sign": {"agree": 4, "disagree": 0}, "on_each_pair's_order": {"agree": 6, "disagree": 0}}, "PBE0-D3(BJ) against ωB97M-V": {"on_each_member's_sign": {"agree": 4, "disagree": 0}, "on_each_pair's_order": {"agree": 6, "disagree": 0}, "mean_difference": -0.0925, "mean_absolute_difference_as_percent_of_the_mean_size": 0.7, "mean_absolute_difference_in_changes_between_members_as_percent_of_their_mean_size": 6.4}, "r²SCAN-D4 against ωB97M-V": {"on_each_member's_sign": {"agree": 4, "disagree": 0}, "on_each_pair's_order": {"agree": 6, "disagree": 0}, "mean_difference": -0.0725, "mean_absolute_difference_as_percent_of_the_mean_size": 0.5, "mean_absolute_difference_in_changes_between_members_as_percent_of_their_mean_size": 7.7}, "B2GP-PLYP-D3(BJ) against ωB97M-V": {"on_each_member's_sign": {"agree": 4, "disagree": 0}, "on_each_pair's_order": {"agree": 6, "disagree": 0}, "mean_difference": -0.107, "mean_absolute_difference_as_percent_of_the_mean_size": 0.8, "mean_absolute_difference_in_changes_between_members_as_percent_of_their_mean_size": 9.1}, "CCSD(T) against ωB97M-V": {"on_each_member's_sign": {"agree": 4, "disagree": 0}, "on_each_pair's_order": {"agree": 6, "disagree": 0}, "mean_difference": 0.0275, "mean_absolute_difference_as_percent_of_the_mean_size": 0.4, "mean_absolute_difference_in_changes_between_members_as_percent_of_their_mean_size": 5.8}}}, {"quantity": "the threshold at 0 K of dissociative attachment, with the electron on what remains, in eV", "methods_and_checks": ["A threshold is the least energy that an electron has to bring for the parts at rest, with no barrier or resonance calculated, and a negative one means that the step gives out energy. Single points in PySCF, in a triple-zeta basis with diffuse functions (quadruple zeta for CCSD(T)), on ωB97X-D3(BJ) structures, with a shared spin–orbit shift and, unless the value is vertical, zero-point energy. A member may never have been made. Each ion has the lowest form that any start reached. Other isomers weren't searched for, and may lie lower. Thresholds of attachment aren't checked against measurements."], "members": [{"member": "e⁻ + CF4 → CF3⁻ + F", "ωB97M-V": 3.76, "PBE0-D3(BJ)": 3.9, "r²SCAN-D4": 3.89, "B2GP-PLYP-D3(BJ)": 3.77, "CCSD(T)": 3.8}, {"member": "e⁻ + CF3Br → CF2Br⁻ + F", "ωB97M-V": 2.92, "PBE0-D3(BJ)": 3.0, "r²SCAN-D4": 2.93, "B2GP-PLYP-D3(BJ)": 2.89, "CCSD(T)": 2.9}, {"member": "e⁻ + CF2Br2 → CFBr2⁻ + F", "ωB97M-V": 2.56, "PBE0-D3(BJ)": 2.52, "r²SCAN-D4": 2.43, "B2GP-PLYP-D3(BJ)": 2.46, "CCSD(T)": 2.45}, {"member": "e⁻ + CFBr3 → CBr3⁻ + F", "ωB97M-V": 2.2, "PBE0-D3(BJ)": 2.11, "r²SCAN-D4": 2.05, "B2GP-PLYP-D3(BJ)": 2.06, "CCSD(T)": 2.02}], "agreement": {"margin": 0.05, "all methods": {"on_each_member's_sign": {"agree": 4, "disagree": 0}, "on_each_pair's_order": {"agree": 6, "disagree": 0}}, "PBE0-D3(BJ) against ωB97M-V": {"on_each_member's_sign": {"agree": 4, "disagree": 0}, "on_each_pair's_order": {"agree": 6, "disagree": 0}, "mean_difference": 0.0225, "mean_absolute_difference_as_percent_of_the_mean_size": 3.1, "mean_absolute_difference_in_changes_between_members_as_percent_of_their_mean_size": 16.1}, "r²SCAN-D4 against ωB97M-V": {"on_each_member's_sign": {"agree": 4, "disagree": 0}, "on_each_pair's_order": {"agree": 6, "disagree": 0}, "mean_difference": -0.035, "mean_absolute_difference_as_percent_of_the_mean_size": 3.7, "mean_absolute_difference_in_changes_between_members_as_percent_of_their_mean_size": 19.4}, "B2GP-PLYP-D3(BJ) against ωB97M-V": {"on_each_member's_sign": {"agree": 4, "disagree": 0}, "on_each_pair's_order": {"agree": 6, "disagree": 0}, "mean_difference": -0.065, "mean_absolute_difference_as_percent_of_the_mean_size": 2.4, "mean_absolute_difference_in_changes_between_members_as_percent_of_their_mean_size": 10.3}, "CCSD(T) against ωB97M-V": {"on_each_member's_sign": {"agree": 4, "disagree": 0}, "on_each_pair's_order": {"agree": 6, "disagree": 0}, "mean_difference": -0.0675, "mean_absolute_difference_as_percent_of_the_mean_size": 3.1, "mean_absolute_difference_in_changes_between_members_as_percent_of_their_mean_size": 14.9}}}]}